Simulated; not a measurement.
{"fragment": "SiN(C(CH3)(NCH3))(CH3)", "formula": "SiC4H9N2", "face": "Ru(10-15)", "about": "Part of a network of reactions for the thermal atomic layer deposition of Ru on itself. The slab was cut from the crystal at rev-vdW-DF2's lattice (a = 2.711, c = 4.276 Å), and is 7.2 Å thick, with its lowest 50% of atoms held. It has narrow (0001) terraces, between steps of both close-packed sorts. In rev-vdW-DF2's tests of this slab with Cl, CO and an adatom, a finer k-mesh than the energies' moved an energy of adsorption by up to 0.01 eV (0.6%), a wider cell (where the site was the same) by 0.01 eV (0.6%), and more held layers by 0.13 eV (7.0%), where the percentages are of those energies' mean size.", "method": "Plane-wave PAW DFT. rev-vdW-DF2 made the structures and vibrations, from starts that learned potentials proposed, and r²SCAN+rVV10, optB88-vdW and RPBE are single points on those structures. optB88-vdW is close kin to rev-vdW-DF2, so their agreement shows little, and RPBE has no dispersion, so it binds large fragments too weakly. A star marks what is adsorbed. Each fragment is alone in its cell on a clean face, where a film that grows is crowded and rough. Energies are electronic, with no zero-point energy unless they say so. The slab is Ru80, with its lowest 40 atoms held, in a cell of 1.35 nm² by 25 Å, with a dipole correction. Its k-mesh is 2×2 shifted for structures and 3×3 for energies, which are extrapolated from a Gaussian smearing of 0.2 eV. Each energy had a search for lower electronic states. rev-vdW-DF2's also tested for a magnet, and the other methods have spin only where it found one. Free molecules and solids were relaxed in rev-vdW-DF2 too, in cells and meshes of their own, and each method has one cutoff for them and the slab. Atoms count as bonded within 1.22 times the sum of their covalent radii plus 0.1 Å, and hollows of different stacking aren't told apart. Wavenumbers are with the slab held still, so by the reduced mass the stretch of a bond to one of its atoms is too low, by up to about half where that atom is much the lighter.", "search": "The learned potential PET-MAD relaxed 112 starts, which were made by docking it at random sites. It then tried 96 changes to the lowest. Another learned potential relaxed 144 more starts. DFT relaxed 5 of the proposed structures.", "known_errors": ["Against 9 binding energies of H, O and small molecules on Ru, Rh and Ir, derived from measurements, the mean absolute error was 0.33 eV (29% of the mean size) in rev-vdW-DF2, 0.49 (43%) in r²SCAN+rVV10, 0.33 (29%) in optB88-vdW and 0.29 (25%) in RPBE. In rev-vdW-DF2, all of them were too strong. RPBE's error is mostly that of NH₃ and two alkanes, which it binds too weakly or not at all. In rev-vdW-DF2, 7 differences between them of over 0.2 eV (0.61 on average) were 25% off, and 100% had the right sign. So rev-vdW-DF2 missed our pass mark (0.2 eV and 25%, with differences under 50% off and 85% right in sign). Trends between faces are barely tested. No measured case had a halogen, a precursor or a large ligand, or was on Mo or a compound.", "A random 75 early fragments were searched again, about three times as hard and from another seed. In rev-vdW-DF2 that found a state over 0.1 eV lower (3% of a mean formation energy) in 6 of them, by at most 0.8 eV. The larger ones among them had had about 50 to 65 starts on PET-MAD, where later ones have 112."], "first_starts_that_became_something_else_on_PET-MAD": {"cyclo[C(CH3)(NCH3)N(CH3)Si]*": 11, "Me-amd* + Si*": 3, "[CH3][N]1[Si]2[N]([CH3])[C]12[CH3]*": 1}, "formation_energy_eV": {"reaction": "4 CH4(g) + 2 NH3(g) + SiH4(g) → SiN(C(CH3)(NCH3))(CH3)* + 8.5 H2(g)", "rev-vdW-DF2": 0.06, "r²SCAN+rVV10": 0.31, "optB88-vdW": 0.13, "RPBE": 2.27, "range": "2.21 eV, 319% of their mean size (0.25 eV without RPBE)", "signs": "agree"}, "in_rev-vdW-DF2": {"bonded": "N to 1 Ru; Si to 5 Ru", "bonds_to_the_slab_Å": {"N5–Ru(s)": [2.08], "Si16–Ru(s)": [2.4, 2.41, 2.47, 2.56, 2.69]}, "own_bonds_Å": {"C1–N5": 1.47, "N5–C6": 1.33, "C6–C7": 1.5, "C6–N11": 1.36, "N11–C12": 1.46, "N11–Si16": 1.8}, "bader_charge_e": 0.35, "bader_charges_e": {"C1": 0.32, "N5": -1.09, "C6": 1.0, "C7": 0.02, "N11": -1.42, "C12": 0.33, "Si16": 0.99}, "work_function_eV": {"clean": 4.87, "with_it": 3.76}, "d_band_centre_of_the_bonded_atoms_when_clean_eV": -1.45, "largest_move_of_a_slab_atom_Å": 0.11, "wavenumbers_cm-1": "35 58 83 94 113 159 176 194 215 226 234 290 305 348 406 480 531 566 667 835 964 1004 1025 1075 1094 1112 1136 1170 1346 1361 1379 1409 1414 1428 1437 1444 1450 1461 1490 2903 2919 2945 2966 2985 3001 3023 3031 3066", "poses_and_their_eV_above_it_on_the_structures_mesh": [["N to 1 Ru; Si to 5 Ru", 0.0], ["N to 2 Ru; C to 1 Ru; N to 1 Ru; Si to 5 Ru", 0.23], ["N to 1 Ru (×2); Si to 5 Ru", 0.28], ["N to 2 Ru; C to 1 Ru; Si to 5 Ru", 0.49]], "structure_Å": "C1 0.00 0.00 2.74; H2 -0.32 1.01 3.04; H3 0.34 -0.55 3.63; H4 0.85 0.11 2.05; N5 -1.07 -0.72 2.04; C6 -2.05 -1.24 2.77; C7 -2.15 -0.98 4.24; H8 -1.77 0.02 4.49; H9 -3.18 -1.05 4.59; H10 -1.55 -1.71 4.81; N11 -2.98 -2.05 2.18; C12 -4.05 -2.67 2.96; H13 -4.59 -3.36 2.30; H14 -4.77 -1.93 3.32; H15 -3.65 -3.25 3.81; Si16 -2.83 -2.36 0.41; Ru(s) -0.95 -0.82 -0.04; Ru(s) -3.19 -1.01 -1.53; Ru(s) -2.90 -3.82 -1.50; Ru(s) -5.26 -2.66 -0.68; Ru(s) -0.62 -3.55 -0.13"}, "run_times": ["a search for a fragment's poses with the learned potential PET-MAD (96 atoms): 1,109 s on 16 vCPUs (AMD EPYC).", "relaxations with a learned potential, and not DFT (96 atoms): 34 s on one shared H100.", "rev-vdW-DF2 relaxation of a slab, 6 runs (80 to 96 atoms): 45 to 1,065 s each on 16 vCPUs (AMD EPYC, Intel Xeon).", "rev-vdW-DF2 single point on a slab, with a search for lower electronic states, 3 runs (80 to 96 atoms): 31 to 987 s each on 16 vCPUs (AMD EPYC, Intel Xeon).", "r²SCAN+rVV10 single point on a slab, with a search for lower electronic states, 2 runs (80 to 96 atoms): 170 to 471 s each on 16 vCPUs (AMD EPYC, Intel Xeon).", "optB88-vdW single point on a slab, with a search for lower electronic states, 2 runs (80 to 96 atoms): 45 to 136 s each on 16 vCPUs (AMD EPYC, Intel Xeon).", "RPBE single point on a slab, with a search for lower electronic states, 2 runs (80 to 96 atoms): 39 to 108 s each on 16 vCPUs (AMD EPYC, Intel Xeon).", "rev-vdW-DF2 force constants of an adsorbate by finite differences in the DFT code, 3 runs (96 atoms): 799 to 2,133 s each on 16 vCPUs (AMD EPYC, Intel Xeon)."]}